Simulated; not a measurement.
{"material": "amorphous SiO₂/largely crystalline HfO₂ with an oxide layer of 75% Sr and 25% B", "family": "dipole layers between amorphous silica and largely crystalline hafnia", "design": {"dopant": "B", "codopant": "Sr", "share": 75}, "added_cations_1e14_per_cm2": {"B": 1.81, "Sr": 5.44}, "method": "Learned potentials made this structure. NEP89 quenched the two films, and PET-MAD relaxed them, and then, with every mass set to 25 u, melted the middle of the stack at 5000 K, held it at 3200 K for 4.5 ps, cooled it to 1400 K in 9 ps and then to 100 K, and relaxed it. r²SCAN at 500 eV (PAW, Γ point, dipole correction) then relaxed it for up to 12 steps, towards 0.12 eV/Å. Atoms tagged 0 stayed where the potentials put them, and those tagged 2 moved as one body. The undoped stacks' and crystalline oxides' values were calculated beforehand in the DFT code, with the same PAW files. A threshold shift is the vacuum step of a blank, which is the same stack with a layer of HfO₂, less this stack's.", "check_against_measurements": "This method missed its check: for six elements, differences between mean shifts were 0.32 V off, where 0.25 was allowed and predicting no change gives 0.44. That supports a large change's direction, and not its size. The other quantities are unchecked. No measured shift was compared for B. Measured with Sr alone, in other stacks: the most negative of five caps of unknown dose (Kirsch et al., Applied Physics Letters, 2008), whose shifts were 0.25 to 0.6 V in size (Sivasubramani et al., VLSI Symposium 2007).", "limits": "There is no silicon channel, gate metal or fixed charge, and the layer was put at the interface by hand. The potentials have no explicit long-range electrostatics. PET-MAD's energies favour large dipoles more than r²SCAN's do, so it probably exaggerates differences between layers. The slab's free faces can set its gap. The melt's height is fixed by an assumed volume for each oxide, which the added thickness mostly repeats.", "note": "This is one small glass. Its step scatters from glass to glass by 0.6 to 1.2 V, depending on the layer, so only the mean of many is a prediction. A state's shares are as the DFT code divides it among the atoms, and another division would give other shares.", "zero_of_the_shifts": "The blank only adds HfO₂ to HfO₂, which should shift nothing, yet its vacuum step lies 0.26 ± 0.05 V from that of the stack with no layer, for an unknown cause. So the zero of these shifts is unsure by about that much, and those from the blank were mostly more negative than the measured ones.", "threshold_shift_of_all_cells_V": {"mean": -0.932, "standard_error": 0.089, "cells": 127, "mean_from_the_stack_with_no_layer": -0.661}, "r2SCAN": {"vacuum_step_hafnia_less_silica_eV": -0.624, "slab_gap_eV": 3.908, "highest_filled_state_shares": {"Si": 0.02, "O": 0.95, "Hf": 0.01, "Sr": 0.02, "B": 0.0}, "lowest_empty_state_shares": {"Si": 0.0, "O": 0.39, "Hf": 0.61, "Sr": 0.0, "B": 0.0}, "threshold_shift_V": -0.976, "largest_force_left_eV_per_angstrom": 0.323, "dopants": {"B": {"effective_coordination_number": 2.91, "oxygen_bond_angstrom": 1.373, "share_of_its_oxygens_on_Si": 0.5, "share_of_its_oxygens_on_Hf": 0.33}, "Sr": {"effective_coordination_number": 5.37, "oxygen_bond_angstrom": 2.531, "share_of_its_oxygens_on_Si": 0.44, "share_of_its_oxygens_on_Hf": 0.56}}, "Si_O_Si_bridges": 41, "oxygens_on_one_Si": 13, "O_O_bonds": 0}, "structure_from_the_learned_potentials": {"cell_angstrom": [10.5, 10.5, 29.0], "elements": "Si Si Si Si O Si O O O O O O O O Si O Si O O O O Si Si O Si O Si Si O Si O Si O O Si O O Si Si O Si O O O Si O Si O O O O O O O O Si O O O Si O O O O O O Si O O O Si O O O O Hf Hf Hf O O Hf O Hf O Hf O O Hf O O Hf Hf O O Hf Hf O O Hf Hf O O O O Hf O O Hf O Hf O O Hf O O O O O O O Hf O O O O Hf Hf O O O O O Hf Hf O O O O O O O O Hf Hf Sr O O B O O Sr Sr B Sr Sr O O O O O Sr", "tags": "10110101010010101001100110010000001010010001110011011111001011010101111012222222211112211112212111111122111221212121221211121121221112221212222211111111111111111", "positions_angstrom": [[8.663, 1.734, 16.394], [0.029, 0.477, 6.263], [5.859, 0.23, 11.443], [0.351, 9.809, 11.534], [0.359, 4.674, 5.623], [7.146, 2.879, 11.003], [9.82, 3.483, 7.646], [7.078, 1.284, 11.382], [0.684, 6.24, 7.833], [6.182, 5.612, 17.965], [0.181, 1.954, 5.611], [3.672, 9.9, 7.915], [10.387, 7.129, 10.356], [10.15, 7.222, 5.634], [4.638, 3.922, 9.542], [7.643, 7.976, 5.712], [10.411, 5.978, 9.216], [6.54, 6.491, 7.51], [8.519, 3.264, 5.343], [5.071, 10.491, 10.054], [1.356, 8.708, 12.149], [5.299, 6.483, 8.522], [2.772, 0.63, 7.313], [0.772, 4.763, 14.979], [7.931, 8.916, 10.953], [7.267, 3.893, 7.565], [9.726, 9.904, 8.784], [2.024, 4.204, 14.122], [4.418, 3.445, 8.014], [9.18, 8.419, 6.139], [9.658, 9.838, 5.463], [4.358, 3.107, 6.444], [4.987, 6.878, 5.432], [2.139, 1.494, 8.541], [2.135, 5.018, 11.135], [1.559, 10.446, 6.471], [3.888, 8.716, 12.681], [0.732, 6.16, 6.203], [6.57, 6.749, 5.922], [5.25, 8.015, 9.108], [3.713, 6.039, 6.094], [9.44, 8.628, 7.758], [3.912, 6.239, 7.698], [5.665, 2.965, 10.3], [4.265, 9.304, 9.281], [2.671, 6.514, 11.436], [8.556, 4.02, 8.52], [9.779, 0.637, 7.707], [7.478, 3.775, 12.229], [1.632, 4.233, 12.454], [2.232, 6.563, 5.702], [0.48, 0.746, 12.133], [5.382, 5.372, 9.653], [7.952, 7.298, 10.999], [8.362, 3.077, 9.825], [9.437, 7.16, 11.7], [7.074, 5.351, 5.272], [8.817, 5.601, 8.843], [9.399, 8.967, 11.887], [9.993, 3.36, 6.034], [0.832, 4.872, 10.063], [3.224, 4.07, 10.362], [3.708, 4.437, 5.746], [0.396, 9.947, 9.88], [3.584, 1.677, 6.355], [2.518, 2.737, 14.534], [7.146, 3.866, 5.94], [7.843, 8.301, 16.348], [3.03, 8.78, 10.189], [8.334, 9.816, 9.677], [2.802, 8.13, 11.645], [5.812, 2.971, 5.71], [5.878, 3.082, 18.445], [0.751, 6.635, 23.675], [7.754, 6.635, 23.668], [4.254, 0.016, 22.198], [6.003, 2.68, 23.298], [7.753, 0.018, 22.199], [6.003, 4.151, 21.905], [9.505, 6.68, 21.713], [9.502, 2.68, 23.305], [9.835, 1.946, 15.322], [4.217, 9.48, 18.581], [0.672, 0.097, 20.08], [0.856, 9.709, 17.808], [6.004, 6.679, 21.712], [9.504, 4.151, 21.914], [6.593, 6.739, 16.264], [2.81, 0.19, 17.889], [4.294, 8.036, 20.018], [7.652, 9.332, 18.064], [7.754, 5.266, 22.195], [7.749, 3.828, 23.725], [0.758, 6.017, 20.027], [0.754, 5.268, 22.201], [7.728, 4.204, 18.479], [3.076, 2.922, 18.381], [4.33, 5.424, 19.963], [4.287, 4.396, 18.03], [2.178, 1.524, 19.466], [2.295, 8.352, 18.48], [0.631, 2.83, 19.869], [2.5, 1.431, 21.716], [2.502, 9.404, 21.914], [9.64, 1.579, 19.465], [9.814, 8.469, 18.457], [7.918, 2.757, 19.881], [0.751, 0.018, 22.201], [6.005, 1.428, 21.715], [5.951, 6.9, 19.627], [2.499, 6.682, 21.717], [5.031, 6.538, 15.086], [4.253, 5.267, 22.196], [5.969, 0.111, 18.113], [4.255, 6.633, 23.671], [5.694, 8.116, 17.863], [9.502, 9.402, 21.909], [4.254, 3.826, 23.724], [4.273, 0.462, 20.049], [6.004, 9.4, 21.908], [6.236, 1.467, 19.62], [7.834, 0.209, 19.985], [7.691, 5.5, 20.095], [0.753, 1.386, 23.676], [7.937, 5.552, 15.624], [9.423, 6.823, 19.558], [2.503, 2.68, 23.301], [0.641, 1.277, 17.942], [7.752, 9.077, 23.726], [0.75, 9.078, 23.726], [2.693, 5.614, 17.897], [4.544, 4.378, 16.003], [2.591, 6.717, 19.55], [2.502, 7.93, 23.302], [4.254, 9.075, 23.725], [0.753, 3.828, 23.728], [7.63, 8.001, 19.629], [7.753, 1.385, 23.675], [0.65, 9.234, 15.979], [4.252, 1.384, 23.67], [2.503, 4.153, 21.912], [9.502, 1.431, 21.719], [6.004, 7.929, 23.298], [9.502, 7.929, 23.299], [10.009, 7.078, 15.563], [9.297, 5.535, 18.07], [4.87, 0.444, 12.709], [4.085, 9.933, 13.372], [3.614, 10.268, 14.548], [7.221, 2.011, 15.77], [0.798, 2.261, 10.116], [1.241, 0.657, 14.586], [4.284, 5.404, 15.083], [0.814, 3.854, 17.37], [8.903, 3.995, 14.075], [9.004, 2.879, 17.608], [6.657, 9.348, 11.766], [3.285, 5.266, 14.164], [9.69, 6.421, 13.029], [8.775, 0.42, 17.439], [4.876, 1.898, 15.128]]}, "structure_after_r2SCAN": {"cell_angstrom": [10.5, 10.5, 29.0], "elements": "Si Si Si Si O Si O O O O O O O O Si O Si O O O O Si Si O Si O Si Si O Si O Si O O Si O O Si Si O Si O O O Si O Si O O O O O O O O Si O O O Si O O O O O O Si O O O Si O O O O Hf Hf Hf O O Hf O Hf O Hf O O Hf O O Hf Hf O O Hf Hf O O Hf Hf O O O O Hf O O Hf O Hf O O Hf O O O O O O O Hf O O O O Hf Hf O O O O O Hf Hf O O O O O O O O Hf Hf Sr O O B O O Sr Sr B Sr Sr O O O O O Sr", "tags": "10110101010010101001100110010000001010010001110011011111001011010101111012222222211112211112212111111122111221212121221211121121221112221212222211111111111111111", "positions_angstrom": [[8.694, 1.683, 15.937], [0.029, 0.477, 6.263], [5.847, 0.277, 11.449], [0.384, 9.782, 11.487], [0.359, 4.674, 5.623], [7.117, 2.922, 10.962], [9.82, 3.483, 7.646], [7.05, 1.355, 11.43], [0.684, 6.24, 7.833], [6.131, 5.642, 17.6], [0.181, 1.954, 5.611], [3.672, 9.9, 7.915], [10.374, 7.127, 10.336], [10.15, 7.222, 5.634], [4.631, 3.929, 9.53], [7.643, 7.976, 5.712], [10.402, 5.976, 9.205], [6.54, 6.491, 7.51], [8.519, 3.264, 5.343], [5.127, 10.494, 10.022], [1.369, 8.688, 12.133], [5.299, 6.483, 8.522], [2.772, 0.63, 7.313], [0.678, 4.8, 14.787], [7.931, 8.99, 10.944], [7.267, 3.893, 7.565], [9.726, 9.904, 8.784], [1.968, 4.231, 14.008], [4.418, 3.445, 8.014], [9.18, 8.419, 6.139], [9.658, 9.838, 5.463], [4.358, 3.107, 6.444], [4.987, 6.878, 5.432], [2.139, 1.494, 8.541], [2.118, 5.007, 11.08], [1.559, 10.446, 6.471], [3.909, 8.659, 12.673], [0.732, 6.16, 6.203], [6.57, 6.749, 5.922], [5.251, 8.016, 9.096], [3.713, 6.039, 6.094], [9.44, 8.628, 7.758], [3.912, 6.239, 7.698], [5.638, 2.942, 10.262], [4.284, 9.317, 9.28], [2.644, 6.504, 11.364], [8.556, 4.02, 8.52], [9.779, 0.637, 7.707], [7.46, 3.939, 12.076], [1.592, 4.156, 12.349], [2.232, 6.563, 5.702], [0.522, 0.743, 12.019], [5.384, 5.371, 9.648], [7.917, 7.375, 10.912], [8.354, 3.043, 9.792], [9.377, 7.177, 11.638], [7.074, 5.351, 5.272], [8.817, 5.601, 8.843], [9.412, 8.976, 11.852], [9.993, 3.36, 6.034], [0.812, 4.862, 10.023], [3.21, 4.071, 10.314], [3.708, 4.437, 5.746], [0.423, 9.867, 9.835], [3.584, 1.677, 6.355], [2.481, 2.828, 14.575], [7.146, 3.866, 5.94], [7.915, 8.167, 15.899], [3.054, 8.806, 10.198], [8.34, 9.9, 9.678], [2.815, 8.11, 11.634], [5.812, 2.971, 5.71], [5.902, 3.058, 17.913], [0.831, 6.597, 23.191], [7.834, 6.597, 23.184], [4.334, -0.022, 21.713], [6.083, 2.642, 22.814], [7.834, -0.02, 21.715], [6.083, 4.113, 21.421], [9.586, 6.642, 21.228], [9.583, 2.642, 22.82], [9.734, 1.76, 14.742], [4.29, 9.48, 18.101], [0.756, 0.056, 19.588], [0.93, 9.681, 17.405], [6.085, 6.641, 21.228], [9.584, 4.113, 21.43], [6.552, 6.707, 15.882], [2.908, 0.208, 17.398], [4.38, 8.044, 19.552], [7.724, 9.304, 17.591], [7.834, 5.228, 21.711], [7.83, 3.79, 23.241], [0.842, 6.0, 19.556], [0.834, 5.23, 21.716], [7.816, 4.274, 17.756], [3.16, 2.908, 17.945], [4.368, 5.417, 19.534], [4.349, 4.422, 17.646], [2.266, 1.493, 19.011], [2.378, 8.372, 18.049], [0.716, 2.788, 19.411], [2.58, 1.393, 21.231], [2.582, 9.366, 21.43], [9.698, 1.574, 18.978], [9.871, 8.429, 17.984], [8.001, 2.748, 19.229], [0.832, -0.02, 21.716], [6.085, 1.39, 21.231], [6.03, 6.903, 19.201], [2.58, 6.644, 21.233], [5.138, 6.504, 14.539], [4.334, 5.229, 21.712], [6.038, 0.119, 17.605], [4.335, 6.595, 23.186], [5.761, 8.11, 17.364], [9.582, 9.364, 21.425], [4.334, 3.788, 23.239], [4.351, 0.442, 19.564], [6.084, 9.362, 21.424], [6.346, 1.488, 19.123], [7.911, 0.188, 19.498], [7.782, 5.473, 19.556], [0.833, 1.348, 23.191], [7.772, 5.201, 15.712], [9.487, 6.786, 19.117], [2.583, 2.642, 22.816], [0.724, 1.249, 17.451], [7.832, 9.039, 23.241], [0.83, 9.04, 23.242], [2.77, 5.653, 17.449], [4.63, 4.445, 15.63], [2.664, 6.733, 19.107], [2.582, 7.892, 22.818], [4.334, 9.037, 23.24], [0.834, 3.79, 23.244], [7.694, 8.001, 19.158], [7.834, 1.347, 23.19], [0.715, 9.179, 15.592], [4.333, 1.346, 23.185], [2.584, 4.115, 21.427], [9.583, 1.393, 21.234], [6.084, 7.891, 22.814], [9.582, 7.891, 22.814], [10.125, 7.037, 15.39], [9.49, 5.53, 17.618], [4.784, 0.434, 12.646], [4.107, 9.888, 13.356], [3.688, 10.183, 14.56], [7.214, 2.028, 15.464], [0.787, 2.272, 10.107], [1.316, 0.699, 14.414], [4.306, 5.431, 14.702], [0.939, 3.891, 17.083], [8.846, 3.959, 13.931], [9.156, 2.883, 17.031], [6.689, 9.425, 11.8], [3.168, 5.361, 13.961], [9.573, 6.402, 12.955], [8.827, 0.397, 16.998], [4.805, 1.76, 15.472]]}, "run_times": ["melt and quench of 2 cells with the learned potential PET-MAD, 64 runs (161 atoms): 2,542 to 6,473 s each on 4 vCPUs (AMD EPYC, Intel Xeon).", "r²SCAN relaxation, 127 runs (161 atoms): 115 to 875 s each on 16 vCPUs (AMD EPYC, Intel Xeon).", "HSE06 single point, 4 runs (161 atoms): 391 to 465 s each on 16 vCPUs (AMD EPYC)."]}